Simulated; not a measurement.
{"formula": "Ga2SbSe4", "space_group": "P4/nnc", "property": "point defect", "of": {"defect": "O on Se's site"}, "method": {"name": "r²SCAN+rVV10 supercell at one k-point, searched from several starting structures in PBEsol, corrected for its size, and set against HSE06's band edges", "program": "VASP 6.6.1, with our DFT code for the band edges and the permittivity, and pydefect 0.10.1 for the correction"}, "notes": ["Charges from +4 to −2 were calculated, in a supercell of 56 atoms whose images lie 10.8 Å apart. There, at one mean-value k-point, away from Γ, VASP relaxed 23 defect structures with PBEsol, and then, with r²SCAN+rVV10, the best at each charge that the defect held. A relaxation stops, often at its first step in the second functional, once it is predicted to gain under 4 meV more in the first or 8 meV in the second, and that gain is counted. One that runs out of steps may have up to 50 meV left. The size correction (after Kumagai and Oba) uses a static permittivity of 11 to 27 by axis.", "An electron that might trap itself beside it wasn't sought. Only the nearest neighbours are listed, so longer bonds may be left out.", "The remaining notes are on the crystal's structure and ground state.", "The gap in r²SCAN+rVV10 is typically 20 to 30% too narrow, by our tests."], "caution": "Some of these results are doubtful; see the notes after them.", "values": {"stable_charges": null, "transition_levels": null, "formation_energy_with_fermi_level_at_valence_band_top_eV": null, "formation_energy_with_fermi_level_in_mid_gap_eV": null}, "structure": {"origin_choice": 2, "cell": {"a": 7.666, "c": 12.523}, "sites": [["Ga", "4c", 0.25, 0.75, 0.75], ["Ga", "4d", 0.25, 0.75, 0], ["Sb", "4e", 0.25, 0.25, 0.128], ["Se", "16k", 0.0746, 0.585, 0.126]], "relaxed_in": "r²SCAN+rVV10", "starting_structure": "a guess, made by putting other elements into another crystal's structure, and relaxing or resizing it with learned potentials"}, "ground_state": {"method": "r²SCAN+rVV10", "program": "our DFT code", "energy_above_hull_meV_per_atom": 0, "magnetic_order": "none"}, "notes_on_the_results": {"notes": ["The band edges are HSE06's, by our DFT code, 2.5 eV apart. Aligned by the mean electrostatic potential, HSE06's valence-band top lies 0.20 eV below r²SCAN+rVV10's, and its conduction-band bottom 0.26 eV above r²SCAN+rVV10's, whose gap is 2.02 eV with the supercell's settings. These values leave out spin–orbit coupling, which narrows the ground state's gap by 0.07 eV. Unless it is said below, a deep level stays put while those edges move, so its depth changes by that edge's shift.", "The defect's levels aren't settled, since the search for a trapped hole found only one that has at most a quarter of its orbital on any one atom, and whose depth this method can't give.", "What follows is what came out all the same, and none of it is settled. As the Fermi level rises through the gap, the defect's charge goes from 0 to −2. (0/−2) lies 1.89 eV above the valence-band top and 0.60 eV below the conduction-band bottom. It takes more than one electron at once (negative U), and there the charge −1 lies 0.32 eV higher.", "At a charge of 0, it has 2 Ga at 1.92 Å and 1 Sb at 2.31 Å, where Se had 2 Ga at 2.42 Å and 1 Sb at 2.90 Å, and lies 0.9 Å off the site. At a charge of −2, it has 2 Ga at 1.88 to 2.18 Å and 1 Sb at 2.08 Å, where Se had 2 Ga at 2.42 Å and 1 Sb at 2.90 Å, and lies 0.9 Å off the site, and one Ga atom has moved 1.0 Å towards the defect's site.", "At a charge of +4 it can rearrange, but the best such structure that was found misses being stable by 0.08 eV where it comes nearest: it has 2 Ga at 1.92 Å and 1 Sb at 2.28 Å, where Se had 2 Ga at 2.42 Å and 1 Sb at 2.90 Å, and lies 0.9 Å off the site.", "Formation energy, not settled: 1.03 eV with the Fermi level in mid-gap (1.03 eV at the valence-band top and −0.16 eV at the conduction-band bottom), under the conditions of growth that favour the defect most, with chemical potentials, counted from the elements at 0 K, of −2.89 eV for O and −0.48 eV for Se, in equilibrium with elemental Sb, solid Sb₂Se₃ from the Materials Project and solid Ga₂O₃ from the Materials Project. Where the energy is below zero, the defect would form until it had moved the Fermi level.", "At a charge of −2 the defect can capture a hole from the valence-band top, which frees 1.56 eV. Its luminescence isn't settled, since its levels aren't, so these numbers are only for information. The atoms then move, by 7.5 amu^½ Å in mass-weighted distance, and give 0.71 eV to phonons, so the emission peaks at 0.85 eV. Of that relaxation, 0.10 eV is the correction for the cell's size, mostly for the ions' polarisation beyond it. The motion and its forces are only those within the cell. By the forces that set off that motion, the phonons' mean energy is 20 meV, and so the Huang–Rhys factor is 35. That makes the band 0.28 eV wide at half its height in the cold, and 0.46 eV at 300 K. The two states' parabolas cross 0.25 eV up, which is the classical barrier to capture without light. Any error in HSE06's gap passes into these energies. This capture is at the level (−1/−2), 1.56 eV above the valence-band top and 0.92 eV below the conduction-band bottom. That isn't among the levels above, since the state at a charge of −1 misses being stable by 0.32 eV where it comes nearest. In that state, with one unpaired electron and 48% of the atoms' spin on one Ga and one Se, it has 2 Ga at 1.91 to 2.03 Å and 1 Sb at 2.16 Å, where Se had 2 Ga at 2.42 Å and 1 Sb at 2.90 Å, and lies 0.8 Å off the site.", "At a charge of +4 and +2 at least one starting structure didn't settle, or rearranged the whole cell, and is left out.", "These further numbers aren't settled. A state at a charge of +2 isn't counted, since a carrier is too loosely held for this method to be trusted on its energy. If it is counted, then by r²SCAN+rVV10's own states, at +4, +3, +2, 0, −1 and −2, (+2/0) lies 0.04 eV above the valence-band top. A carrier in a wide orbital is counted from its band edge there, and moves with it from r²SCAN to HSE06. The energy of a hole in a wide orbital depends on the cell. At its one k-point, the perfect crystal's highest filled level lies 0.09 eV below the valence-band top. At a charge of +1 the search for a trapped hole found one that is bound by 0.25 eV, but only 22% of it lies on its leading atom. The distortion that traps the hole costs 0.36 eV, so that its light would peak at 1.86 eV."], "on_the_method": {"known_error": "This sort of defect wasn't checked systematically, but donors' levels deeper than 0.1 eV were 0.4 eV from measured ones on average, and anion vacancies' 0.6 eV; formation energies were 0.5 eV off for Schottky and Frenkel pairs, nearly all in halides, and a like calculation of neutral oxygen vacancies was 0.8 eV off."}}, "run_times": {"this_property": ["Our DFT code, r²SCAN single point (28 atoms, 18 k-points): 26 s on 4 vCPUs (Intel Xeon).", "Our DFT code, r²SCAN single point (28 atoms, 75 k-points): 8 s on 16 vCPUs (AMD EPYC).", "Our DFT code, r²SCAN single point with band energies (28 atoms, 18 k-points, bands at 24 k-points): 14 s on 16 vCPUs (AMD EPYC).", "Our DFT code, r²SCAN single point with band energies, 2 runs (28 atoms): 25 s (18 k-points, bands at 3 k-points) and 49 s (32 k-points, bands at 4 k-points) on 4 vCPUs (Intel Xeon).", "Our DFT code, HSE06 single point with band energies (28 atoms, 18 k-points, bands at 2 k-points): 3.5 min on 32 vCPUs (Intel Xeon).", "Our DFT code, r²SCAN DFPT Γ-point phonons, permittivity and Born charges with their ground state (28 atoms, 36 k-points, further k-points of its own for the field's response): 1.7 min on 16 vCPUs (AMD EPYC).", "pydefect, finite-size charge corrections, 52 runs: 2 to 7 s each on 4 vCPUs, summing to 3.3 min.", "Its runs, timed or not, include those on the perfect crystal, and any on an element, but not those behind its hull of competing phases."]}}